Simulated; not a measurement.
{"formula": "AgBiS2", "space_group": "R-3m", "property": "point defect", "of": {"defect": "interstitial Ag"}, "method": {"name": "HSE06 supercell at one k-point, with the atoms held where r²SCAN left them after a search in PBEsol, and corrected for its size", "program": "VASP 6.6.1, with our DFT code for the band gap and the permittivities, and pydefect 0.10.1 for the correction"}, "notes": ["Charges from +3 to −1 were calculated, in a supercell of 48 atoms whose images lie 10.5 Å apart. There, at one mean-value k-point, away from Γ, VASP relaxed eleven defect structures with PBEsol, and then, with r²SCAN, the best at each charge that the defect held. A relaxation stops, often at its first step in the second functional, once it is predicted to gain under 4 meV more in the first or 8 meV in the second, and that gain is counted. One that runs out of steps may have up to 50 meV left. The size correction (after Kumagai and Oba) uses a static permittivity of 34 to 116 by axis.", "Where Ag has a partly filled d or f shell, its levels are less sure, since its structures and spins come from semilocal functionals, and a hybrid too can misplace such a shell.", "Only its likeliest places were calculated, so a lower one may have been missed. Only the nearest neighbours are listed, so longer bonds may be left out.", "A shallow level's depth isn't the hybrid's own, since the model takes its mass and permittivity from the study in r²SCAN.", "The remaining notes are on the crystal's structure and ground state.", "A measured crystal that otherwise matches it is reported with a distortion to a lower symmetry, which the calculated one lacks.", "A real form can lie above another if it is made at high pressure or temperature. DFT can also misrank two forms, as r²SCAN puts rutile above anatase, and hcp Co above bcc.", "r²SCAN puts Cu's and Ag's filled d levels too high, so such a compound's gap is typically 0.6 to 1.1 eV too narrow, and can close.", "With spin–orbit coupling a gap in r²SCAN is usually too narrow, so it needn't be nearer the real one than the gap without."], "caution": "Some of these results are doubtful; see the notes after them.", "structure": {"cell": {"a": 4.027, "c": 19.014}, "sites": [["Ag", "3a", 0, 0, 0], ["Bi", "3b", 0, 0, 0.5], ["S", "6c", 0, 0, 0.2524]], "relaxed_in": "r²SCAN", "starting_structure": "a measured one from the Crystallography Open Database"}, "values": {"host_band_gap_eV": 1.11, "stable_charges": [1, 0], "transition_levels": [{"charges": "+1/0", "above_valence_band_eV": 1.11, "below_conduction_band_eV": 0.0, "kind": "shallow donor"}]}, "ground_state": {"method": "r²SCAN", "program": "our DFT code", "energy_above_hull_meV_per_atom": 10, "magnetic_order": "none"}, "notes_on_the_results": {"notes": ["VASP then ran HSE06 on two of the defect's structures and on the perfect cell, with the atoms held. Those are the states that were stable in r²SCAN or might become so, with any other spin that lay lowest in PBEsol but that neither of the two could hold, and the hybrid hasn't tested any other charge. The valence-band top is the perfect cell's highest level, moved by r²SCAN's step from its k-point to the true top, and the gap of 1.1 eV is HSE06's by our DFT code. These values leave out spin–orbit coupling, which narrows the ground state's gap by 0.42 eV.", "As the Fermi level rises through the gap, the defect's charge goes from +1 to 0. (+1/0) is shallow: no deeper state of its electron was found, and a hydrogen-like model with a calculated band mass of 0.27 free-electron masses binds it by under 0.01 eV. No negative state was found to be stable in the gap.", "Counting from the valence-band top, the study from r²SCAN's energies, in the same gap, has (+1/0) shallow, under 0.01 eV from the conduction-band bottom by a hydrogen-like model.", "At a charge of +1, it has 3 S at 2.41 to 2.55 Å and 2 Ag at 2.84 to 2.89 Å, and one Ag atom has moved 1.4 Å away from it.", "In HSE06 some of the charge is in a band at a charge of 0, so that state is left out.", "These further numbers aren't settled. A state at a charge of 0 isn't counted, since some of the charge is in a band. If it is counted, then by HSE06's own states, at +1 and 0, (+1/0) lies 0.02 eV inside the conduction band. The energy of so spread an electron depends on the cell. At its one k-point, the perfect crystal's lowest empty level lies 0.22 eV above the conduction-band bottom, and the electron gains up to 0.12 eV by exchange with itself.", "The remaining notes are on the crystal's structure and ground state.", "The crystal's relaxation began in space group P-3m1 with 12 atoms in the primitive cell, and ended within 0.03 Å of the higher symmetry of space group R-3m.", "The crystal lies 10 meV per atom above another structure of this formula, one from our own calculations in space group P3_121."], "on_the_method": {"known_error": "This sort of defect wasn't checked systematically, but donors' levels deeper than 0.1 eV were 0.3 eV from measured ones on average, and anion vacancies' 0.5 eV."}}, "run_times": {"this_property": ["Our DFT code, r²SCAN single point (4 atoms, 108 k-points): 5 s on 4 vCPUs (AMD EPYC).", "Our DFT code, HSE06 single point with band energies (4 atoms, 196 k-points, bands at 6 k-points): 70 s on 16 vCPUs (AMD EPYC).", "Our DFT code, HSE06 single point (4 atoms, 196 k-points): 15 s on 16 vCPUs (AMD EPYC).", "Our DFT code, r²SCAN single point with band energies (4 atoms, 196 k-points, bands at 4 k-points): 6 s on 4 vCPUs (AMD EPYC).", "Our DFT code, r²SCAN DFPT Γ-point phonons, permittivity and Born charges with their ground state (4 atoms, 196 k-points, 784-point k-mesh for the density and further k-points of its own for the field's response): 71 s on 4 vCPUs (AMD EPYC).", "Our DFT code, r²SCAN DFPT Γ-point phonons with their ground state (4 atoms, 864 k-points): 16 s on 16 vCPUs (AMD EPYC).", "pydefect, finite-size charge corrections, 11 runs: 2 to 3 s each on 4 vCPUs, summing to 24 s.", "Its runs, timed or not, include those on the perfect crystal, and the semilocal search for the defect's structures."]}}